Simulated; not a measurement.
{"formula": "Sr2PdAu", "space_group": "P2_1/m", "property": "plasma frequency and Fermi velocity", "method": {"name": "r²SCAN", "program": "The DFT code and BoltzTraP2 26.3.1", "known_error": "In our tests on 28 metals, its plasma frequencies missed the measured ones by 13% in the median and were mostly too high, most of all in the magnets Fe and FeSn, at 1.7 and 2.6 times the measured."}, "notes": ["BoltzTraP2 interpolated the bands from 668 irreducible k-points. The sums over the Fermi surface are at 300 K, without spin–orbit coupling. The plasma frequency is Drude's, unscreened. All electrons are taken to have one mean free path λ, which isn't calculated. Correlations that make electrons heavier are left out."], "structure": {"cell": {"a": 6.139, "b": 4.607, "c": 8.57, "beta": 110.42}, "sites": [["Sr", "2e", 0.2202, 0.25, 0.4326], ["Sr", "2e", 0.2242, 0.25, 0.9288], ["Pd", "2e", 0.6431, 0.25, 0.285], ["Au", "2e", 0.6494, 0.25, 0.7864]], "relaxed_in": "r²SCAN", "starting_structure": "a calculated one from the Alexandria database"}, "values": {"plasma_frequency_eV": 3.81, "rms_fermi_velocity_1e5_m_per_s": 6.23, "resistivity_times_mean_free_path_1e-16_ohm_m2": 23.0, "lowest_plasma_frequency_eV": 2.96, "highest_plasma_frequency_eV": 4.55, "resistivity_times_mean_free_path_along_best_axis_1e-16_ohm_m2": 17.1, "resistivity_times_mean_free_path_along_worst_axis_1e-16_ohm_m2": 37.0}, "ground_state": {"method": "r²SCAN", "program": "dft", "energy_above_hull_meV_per_atom": 0, "magnetic_order": "none"}, "notes_on_the_results": {"notes": ["The plasma frequency is 4.55 eV along b, 3.76 at 6° from c and 2.96 at 6° from the normal to the bc plane, with a root mean square of 3.81. On their own k-mesh, these sums have 0.41 states per eV and atom at the Fermi level.", "The resistivity times λ is 17.1 × 10⁻¹⁶ Ω m² along b, 22.1 at 6° from c and 37.0 at 6° from the normal to the bc plane, with a harmonic mean of 23.0."]}, "run_times": {"this_property": ["r²SCAN single point with band energies, 5 runs (8 atoms, 210 k-points): from 14 s (bands at 98 k-points) to 23 s (bands at 668 k-points) on 16 vCPUs (AMD EPYC), summing to 92 s.", "BoltzTraP2, band interpolation and Boltzmann transport, 3 runs (8 atoms, 4 bands): from 4 s (98 irreducible k-points) to 6 s (668 irreducible k-points) on 4 vCPUs (AMD EPYC), summing to 15 s.", "Together these used 26 vCPU-minutes."]}}